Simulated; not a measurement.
{"title": "Ru dissolved in WSi₂", "series": ["Guests in WSi₂, between the sites", "Guests in WSi₂, on the Si site", "Guests in WSi₂, on the W site", "Ru in silicides, between the sites", "Ru in silicides, on a metal's site", "Ru in silicides, on a non-metal's site"], "method": "Plane-wave PAW DFT in our DFT code, in a neutral periodic cell of the ideal crystal, of fixed size, at 0 K, with no zero-point energy or spin–orbit coupling. The learned potential PET-OMat-S 1.0 proposed starting structures, and gives none of the values. r²SCAN relaxed them with quicker settings: a 2×2×2 k-mesh, a smearing of 0.2 eV, coarser grids, larger cores for a host's late metals, and plane waves that fade out around 390 eV. r²SCAN's energies are single points at those structures, on a 5×5×5 mesh (interpolated from a coarser one) with that cutoff at 450 eV and a search for lower electronic and magnetic states, and are extrapolated from a smearing of 0.1 eV to none. PBEsol, RPBE and optB86b-vdW gave single points on the coarse mesh, with spin only where r²SCAN has moments and with those structures stretched to each one's own lattice, and take r²SCAN's correction for the mesh.", "definitions": "A solution energy is that of putting one guest atom in the crystal, and is positive where that costs energy. The guest comes from hexagonal close-packed Ru. A removed host atom goes to a reservoir at either of two limits. Each is where the host meets that pure element (body-centred cubic W; diamond-cubic Si) or, if that comes first, where the other element's vacancies cost nothing. Each method has its own limits, which are named as in r²SCAN. These are outer bounds, which ignore antisites, the host's other compounds and any that the guest would form. A relaxation volume is by how much the defect would swell the crystal at a fixed shape (which the bulk modulus also assumes), from the cell's pressure. The strain energy is roughly what that swelling would take off the solution energy, and hasn't been taken off. A route's highest saddle includes the making of any vacancy, and so is its activation energy in equilibrium, along its easiest direction. Routes and sites that aren't listed aren't compared, and may be lower.", "known_errors": "These solution energies haven't been checked against measurements. Interstitials' barriers in compounds haven't been checked against measurements. In compounds, activation energies were on average 51% off the measured ones, and 9 of 10 were too high. That misses our mark for the values. In tests, a final mesh 1.6 times as dense moved 9 solution energies by 0.03 eV on average (0.9% of their size, and 0.06 eV at most). Cells of twice the size moved 15 solution energies by 0.05 eV on average (1.4% of their size, and 0.19 eV at most). VASP in our DFT code's place moved 9 solution energies by 0.01 eV on average (0.3% of their size, and 0.03 eV at most).", "doubts": ["Some of these results are doubtful; see the notes after them."], "host": {"name": "WSi₂", "structure": "tetragonal MoSi₂ type", "space_group": "I4/mmm (139)", "r²SCAN lattice constants, Å": [3.212, 3.212, 7.804], "r²SCAN bulk modulus, GPa": 234, "supercell": "192 sites, at least 15.03 Å from their images", "formation energy, eV per atom": {"r²SCAN": -0.31, "PBEsol": -0.45, "RPBE": -0.3, "optB86b-vdW": -0.31}, "r²SCAN mean Bader charges, e": {"W": 0.09, "Si": -0.05}, "r²SCAN chemical potentials, in eV from the pure elements'": {"W-rich": {"W": 0.0, "Si": -0.47}, "Si-rich": {"W": -0.93, "Si": 0.0}}}, "sites": {"on the W site": {"solution energy, eV": {"against pure W": {"r²SCAN": 0.38, "PBEsol": 0.44, "RPBE": 0.37, "optB86b-vdW": 0.42}, "W-rich": {"r²SCAN": 0.38, "PBEsol": 0.44, "RPBE": 0.37, "optB86b-vdW": 0.42}, "Si-rich": {"r²SCAN": -0.56, "PBEsol": -0.9, "RPBE": -0.54, "optB86b-vdW": -0.5}}, "agreement": "r²SCAN, PBEsol, RPBE and optB86b-vdW put its value against pure W from 0.37 to 0.44 eV, a spread of 18% of r²SCAN's value.", "in r²SCAN": {"guest's nearest atoms' distances, Å": {"Si": [2.62, 2.62, 2.63, 2.63, 2.63, 2.63, 2.63, 2.63, 2.63, 2.63], "W": [3.18, 3.18, 3.18, 3.18]}, "guest's Bader charge, e": -0.65, "guest's Bader volume, Å³": 16.1, "guest's moment, μB": 0.0, "relaxation volume, Å³": -1.7, "those distances in the perfect crystal, Å": {"Si": [2.61, 2.61, 2.61, 2.61, 2.61, 2.61, 2.61, 2.61, 2.61, 2.61], "W": [3.21, 3.21, 3.21, 3.21]}, "guest's distance from the site, Å": 0.0, "largest move of a host atom, Å": 0.03, "strain energy of the fixed cell, eV": 0.0, "atoms around the guest (x y z from it, Å)": "Si 0.00 0.00 2.62; Si 0.00 0.00 -2.62; Si 1.62 -1.62 -1.29; Si 1.62 1.62 -1.29; Si -1.62 -1.62 1.29; Si 1.62 -1.62 1.29; Si -1.62 -1.62 -1.29; Si 1.62 1.62 1.29; Si -1.62 1.62 -1.29; Si -1.62 1.62 1.29; W -3.18 0.00 0.00; W 0.00 -3.18 0.00; W 3.18 0.00 0.00; W 0.00 3.18 0.00"}}, "on the Si site": {"solution energy, eV": {"against pure Si": {"r²SCAN": 3.2, "PBEsol": 3.24, "RPBE": 2.82, "optB86b-vdW": 2.94}, "W-rich": {"r²SCAN": 2.74, "PBEsol": 2.57, "RPBE": 2.37, "optB86b-vdW": 2.48}, "Si-rich": {"r²SCAN": 3.2, "PBEsol": 3.24, "RPBE": 2.82, "optB86b-vdW": 2.94}}, "agreement": "r²SCAN, PBEsol, RPBE and optB86b-vdW put its value against pure Si from 2.82 to 3.24 eV, a spread of 13% of r²SCAN's value.", "in r²SCAN": {"guest's nearest atoms' distances, Å": {"W": [2.5, 2.74, 2.74, 2.74, 2.75], "Si": [2.51, 2.51, 2.51, 2.51, 2.68, 3.19, 3.19, 3.19, 3.19]}, "guest's Bader charge, e": -0.54, "guest's Bader volume, Å³": 14.7, "guest's moment, μB": 0.0, "relaxation volume, Å³": 5.2, "those distances in the perfect crystal, Å": {"Si": [2.58, 2.63, 2.63, 2.63, 2.63, 3.21, 3.21, 3.21, 3.21], "W": [2.61, 2.61, 2.61, 2.61, 2.61]}, "guest's distance from the site, Å": 0.19, "largest move of a host atom, Å": 0.08, "strain energy of the fixed cell, eV": 0.01, "atoms around the guest (x y z from it, Å)": "W 0.00 0.00 -2.50; Si 1.59 -1.59 -1.12; Si -1.59 1.59 -1.12; Si -1.59 -1.59 -1.13; Si 1.59 1.59 -1.13; Si 0.00 0.00 2.68; W -1.62 -1.62 1.49; W 1.62 1.62 1.49; W 1.63 -1.63 1.50; W -1.63 1.63 1.50; Si 0.00 -3.18 0.19; Si 3.19 0.00 0.19; Si -3.19 0.00 0.19; Si 0.00 3.19 0.19"}}, "added, as an interstitial": {"solution energy, eV": {"r²SCAN": 5.49, "PBEsol": 5.37, "RPBE": 4.93, "optB86b-vdW": 5.02}, "agreement": "r²SCAN, PBEsol, RPBE and optB86b-vdW put it from 4.93 to 5.49 eV, a spread of 10% of r²SCAN's value.", "in r²SCAN": {"form": "The guest lies off the sites, 1.74 Å from the nearest.", "guest's nearest atoms' distances, Å": {"Si": [2.14, 2.14, 2.14, 2.14], "W": [2.66, 2.66, 2.66, 2.66]}, "guest's Bader charge, e": -2.77, "guest's Bader volume, Å³": 18.8, "guest's moment, μB": 0.0, "relaxation volume, Å³": 26.5, "atoms around the guest (x y z from it, Å)": "Si 2.02 0.00 0.70; Si -2.02 0.00 0.70; Si 0.00 2.02 -0.70; Si 0.00 -2.02 -0.70; W 0.00 1.71 2.04; W 1.71 0.00 -2.04; W 0.00 -1.71 2.04; W -1.71 0.00 -2.04", "strain energy of the fixed cell, eV": 0.2}}}, "compared": {"W-rich": {"lowest of these sites": {"r²SCAN": "W site", "PBEsol": "W site", "RPBE": "W site", "optB86b-vdW": "W site"}, "each route's highest saddle over the guest on its lowest site, eV": {"as an interstitial": {"r²SCAN": 7.89, "PBEsol": 7.74, "RPBE": 7.32, "optB86b-vdW": 7.38}, "by W vacancies": {"r²SCAN": 10.02, "PBEsol": 9.71, "RPBE": 9.02, "optB86b-vdW": 9.17}}, "lowest of these routes": {"r²SCAN": "as an interstitial", "PBEsol": "as an interstitial", "RPBE": "as an interstitial", "optB86b-vdW": "as an interstitial"}}, "Si-rich": {"lowest of these sites": {"r²SCAN": "W site", "PBEsol": "W site", "RPBE": "W site", "optB86b-vdW": "W site"}, "each route's highest saddle over the guest on its lowest site, eV": {"as an interstitial": {"r²SCAN": 8.82, "PBEsol": 9.08, "RPBE": 8.22, "optB86b-vdW": 8.3}, "by W vacancies": {"r²SCAN": 9.08, "PBEsol": 8.37, "RPBE": 8.11, "optB86b-vdW": 8.25}}, "lowest of these routes": {"r²SCAN": "as an interstitial", "PBEsol": "by W vacancies", "RPBE": "by W vacancies", "optB86b-vdW": "by W vacancies"}}}, "notes_on_the_results": {"doubts": ["The route as an interstitial has doubts, which its own record lists.", "The route by W vacancies has doubts, which its own record lists."]}, "run_times": ["r²SCAN relaxation of the perfect supercell, in our DFT code (192 atoms): 130 s on 16 vCPUs (AMD EPYC).", "r²SCAN single points at the full cutoff, on the fine mesh with a search for lower electronic states, and on the coarse mesh, in our DFT code, 6 runs (192 to 193 atoms): 738 to 1,263 s each on 32 vCPUs (AMD EPYC).", "single points in PBEsol, RPBE, optB86b-vdW, in our DFT code, 4 runs (192 to 193 atoms): 236 to 3,324 s each on 8 vCPUs (AMD EPYC).", "relaxations of a reference crystal or molecule in each functional, in our DFT code, 8 runs (1 to 8 atoms): 5 to 49 s each on 8 vCPUs (AMD EPYC).", "a search for single sites' forms with the learned potential PET-OMat-S 1.0, which only proposes structures, 2 runs (192 atoms): 114 to 139 s each on 4 vCPUs (AMD EPYC).", "r²SCAN relaxations of one site, in our DFT code, 2 runs (192 atoms): 337 to 1,193 s each on 8 vCPUs (AMD EPYC, Intel Xeon).", "a search for forms and paths with the learned potential PET-OMat-S 1.0, which only proposes structures (193 atoms): 856 s on 8 vCPUs (AMD EPYC).", "a stretch of the search for the lowest path, which is many r²SCAN relaxations and elastic bands, in our DFT code, 3 runs (193 atoms): 2,294 to 3,735 s each on 16 vCPUs (AMD EPYC)."]}